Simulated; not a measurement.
{"formula": "Ba2AuIn", "space_group": "P4/mmm", "property": "plasma frequency and Fermi velocity", "method": {"name": "r²SCAN", "program": "The DFT code and BoltzTraP2 26.3.1", "known_error": "In our tests on 28 metals, its plasma frequencies missed the measured ones by 13% in the median and were mostly too high, most of all in the magnets Fe and FeSn, at 1.7 and 2.6 times the measured."}, "notes": ["BoltzTraP2 interpolated the bands from 150 irreducible k-points. The sums over the Fermi surface are at 300 K, without spin–orbit coupling. The plasma frequency is Drude's, unscreened. All electrons are taken to have one mean free path λ, which isn't calculated. Correlations that make electrons heavier are left out."], "values": {"plasma_frequency_eV": 3.79, "rms_fermi_velocity_1e5_m_per_s": 6.03, "resistivity_times_mean_free_path_1e-16_ohm_m2": 22.1, "lowest_plasma_frequency_eV": 3.69, "highest_plasma_frequency_eV": 3.99, "resistivity_times_mean_free_path_along_best_axis_1e-16_ohm_m2": 19.6, "resistivity_times_mean_free_path_along_worst_axis_1e-16_ohm_m2": 23.6}, "structure": {"cell": {"a": 5.942, "c": 4.007}, "sites": [["Ba", "2e", 0, 0.5, 0.5], ["Au", "1a", 0, 0, 0], ["In", "1c", 0.5, 0.5, 0]], "relaxed_in": "r²SCAN", "starting_structure": "a calculated one from the Alexandria database"}, "ground_state": {"method": "r²SCAN", "program": "dft", "energy_above_hull_meV_per_atom": 86, "magnetic_order": "none"}, "notes_on_the_results": {"notes": ["The plasma frequency is 3.69 eV in the ab plane and 3.99 along c, with a root mean square of 3.79. On their own k-mesh, these sums have 0.54 states per eV and atom at the Fermi level.", "The resistivity times λ is 23.6 × 10⁻¹⁶ Ω m² in the ab plane and 19.6 along c, with a harmonic mean of 22.1."]}, "run_times": {"this_property": ["r²SCAN single point with band energies, 3 runs (4 atoms, 300 k-points): from 16 s (bands at 64 k-points) to 29 s (bands at 320 k-points) on 4 vCPUs (Intel Xeon), summing to 62 s.", "BoltzTraP2, band interpolation and Boltzmann transport, 2 runs (4 atoms, 4 bands): 7 s (64 irreducible k-points) and 7 s (150 irreducible k-points) on 4 vCPUs (Intel Xeon).", "Together these used 5.1 vCPU-minutes."]}}